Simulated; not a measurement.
{"formula": "UO3", "space_group": "Pm-3m", "property": "point defect", "of": {"defect": "W on U's site"}, "method": {"name": "HSE06 supercell at one k-point, with the atoms held where r²SCAN left them after a search in PBEsol, and corrected for its size", "program": "VASP 6.6.1, with our DFT code for the band gap and the permittivities, and pydefect 0.10.1 for the correction", "known_error": "Twelve levels of V to Ni in five semiconductors, none an oxide or halide, lay 0.2 eV too near the valence band on average and up to 0.75; those tests had no 4d or 5d guest."}, "notes": ["An electron that might trap itself beside it wasn't sought.", "Spin–orbit coupling is left out, though it is strong in the 5d shell of W, so any level or spin that involves that shell is less sure.", "The remaining notes are on the crystal's structure and ground state.", "A real form can lie above another if it is made at high pressure or temperature. DFT can also misrank two forms, as r²SCAN puts rutile above anatase, and hcp Co above bcc.", "Where empty 5f levels set the gap, that in r²SCAN can be far narrower than a hybrid functional's, and we haven't tested it against measurement.", "With spin–orbit coupling a gap in r²SCAN is usually too narrow, so it needn't be nearer the real one than the gap without."], "caution": "Some of these results are doubtful; see the notes after them.", "structure": {"cell": {"a": 4.14}, "sites": [["U", "1a", 0, 0, 0], ["O", "3d", 0.5, 0, 0]], "relaxed_in": "r²SCAN", "starting_structure": "a measured one from the Crystallography Open Database"}, "values": {"stable_charges": null, "transition_levels": null}, "ground_state": {"method": "r²SCAN", "program": "our DFT code", "energy_above_hull_meV_per_atom": 19, "magnetic_order": "none"}, "notes_on_the_results": {"notes": ["The perfect crystal gains by a distortion that a defect or a carrier set off in another calculation, so it is probably unstable at 0 K, and these numbers are for the undistorted form.", "Charges from +4 to −2 were calculated, in a supercell of 48 atoms whose images lie 10.1 Å apart. There, at one mean-value k-point, away from Γ, VASP relaxed 24 defect structures with PBEsol, and then, with r²SCAN, the best at each charge that the defect held. A relaxation stops, often at its first step in the second functional, once it is predicted to gain under 4 meV more in the first or 8 meV in the second, and that gain is counted. One that runs out of steps may have up to 50 meV left. The size correction (after Kumagai and Oba) uses a static permittivity of 23.", "VASP then ran HSE06 on five of the defect's structures and on the perfect cell, with the atoms held. Those are the states that were stable in r²SCAN or might become so, with any other spin that lay lowest in PBEsol but that neither of the two could hold, and the hybrid hasn't tested any other charge. The valence-band top is the perfect cell's highest level, moved by r²SCAN's step from its k-point to the true top, and the gap of 3.2 eV is HSE06's by our DFT code. These values leave out spin–orbit coupling, which narrows the ground state's gap by 0.84 eV.", "Its levels in HSE06 aren't settled, since not every run finished soundly.", "Counting from the valence-band top, the study from r²SCAN's energies, in the same gap, has (+3/+2) at 0.95 eV; (+2/+1) at 0.97 eV; (+1/0) at 1.04 eV.", "These further numbers aren't settled. By HSE06's own states, at +3, +2, +1 and 0, (+3/+2) lies 1.06 eV above the valence-band top, (+2/+1) lies 1.07 eV above the valence-band top and (+1/0) lies 0.74 eV below the conduction-band bottom.", "The remaining notes are on the crystal's structure and ground state.", "The crystal lies 19 meV per atom above another structure of this formula, one from our own calculations in space group I4/mmm."]}, "run_times": {"this_property": ["Our DFT code, r²SCAN single point (4 atoms, 128 k-points): 2 s on 4 vCPUs (AMD EPYC).", "Our DFT code, HSE06 single point (4 atoms, 128 k-points): 5 s on 16 vCPUs (Intel Xeon).", "Our DFT code, r²SCAN single point with band energies (4 atoms, 256 k-points, bands at 4 k-points): 6 s on 4 vCPUs (Intel Xeon).", "Our DFT code, r²SCAN DFPT Γ-point phonons, permittivity and Born charges with their ground state (4 atoms, 256 k-points, 256-point k-mesh for the field's response in a reduced basis, 800-point k-mesh for the sum of the electric susceptibility): 91 s on 4 vCPUs (Intel Xeon).", "pydefect, finite-size charge corrections, 28 runs: 2 to 3 s each on 4 vCPUs, summing to 57 s.", "Its runs, timed or not, include those on the perfect crystal, and the semilocal search for the defect's structures."]}}